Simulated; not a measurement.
{"property": "adsorption energy", "adsorbate": "SiCl4", "adsorbate_name": "silicon tetrachloride", "adsorbate_formula": "Cl4Si", "surface": "bare Ta(110)", "series": ["Adsorption of the chlorosilanes on bare Ta(110), changing the number of Cl", "Adsorption of the compounds SiX4 on bare Ta(110), changing the ligands", "Adsorption of the compounds MCl4 on bare Ta(110), changing the central atom M", "Adsorption of SiCl4 on the close-packed faces of bare metals, changing the metal"], "definition": "The energy of the slab with one adsorbate, less those of the relaxed clean slab and the free adsorbate, so that a negative one means binding. It has no zero-point, thermal or spin–orbit term.", "method": "Plane-wave PAW DFT, with a dipole correction and Gaussian smearing of 0.2 eV, extrapolated to none. r²SCAN+rVV10 relaxed the slabs at a cutoff of 570 eV with a shifted 3×3 mesh. rev-vdW-DF2 and vdW-DF2 each relaxed the lowest structure and its references again, with no search of its own (so a looser form may be lower in it) and with the slab scaled to its own lattice, at 510 eV (570 for vdW-DF2). The free adsorbate is in a box, at Γ with 0.01 eV of smearing. The DFT code's cutoffs are the middle of a smooth edge, and its single points have its search for lower electronic states. The slab's runs have no spin.", "slab": "The slab was cut from the bulk crystal, with 4 atomic layers. The lowest 2 are held at the bulk's places. Its cell has 64 Ta, and one adsorbate on one side, which is 0.81 per nm².", "search": "The learned potential PET-MAD with D3 and another learned potential proposed poses from 208 starts and 48 further moves. DFT took a few steps in 11 trials, and went on to relax 6. The search was for the whole molecule, and didn't look for its reactions, whose products may lie much lower. Starts were put in contact, so a barrier may lie between the gas and a structure here.", "known_errors": "Against 16 measured energies of NH₃ and small organic molecules on Cu, Ag, Au and Pt, r²SCAN+rVV10 failed our check. It missed them by 0.22 eV on average (31% of their mean), always binding too strongly, and changes between like cases by 0.22 eV (42%). The other methods' errors in the energies were 11% in rev-vdW-DF2, 34% in vdW-DF2 and 55% in RPBE (4 cases). None of those adsorbates had Cl or Si. Against the RPA on its own structures, on Cu, Ru, Mo and TiN, r²SCAN+rVV10 bound molecules more strongly by 0.42 eV on average (44%, in 38 cases), and atoms and radicals by 0.45 eV (12%, in 17). rev-vdW-DF2 did so by 21% and 13%. In 70 random cases, two searches that were at least as thorough as this one differed by over 0.05 eV in five (by up to 1.2 eV, or about 50%), and in a sixth only one of them found a minimum with the molecule whole. So a lower structure is missed in a few per cent or more. In 25 cases, 1.3 to 2 times the area moved the energy by 0.02 eV on average (1%), and 0.19 at most. On ten metallic faces two more held layers moved CO's and O's energies by 0.06 eV on average (2%), and by 0.13 at most.", "adsorption_energy_eV": {"r²SCAN+rVV10": -0.51, "rev-vdW-DF2": -0.39, "vdW-DF2": -0.34}, "agreement": "The 3 functionals agree on the sign. They span 0.17 eV, or 33% of r²SCAN+rVV10's value.", "lower_product_from_another_start": {"about": "So in r²SCAN+rVV10 the whole adsorbate is at best metastable. The barrier to this wasn't calculated and may be high, and other products may lie lower.", "binding": "It is split into ClSi (bonded to the surface's Ta) and 3 × Cl (bonded to the surface's Ta). Within the adsorbate 3 Si–Cl bonds opened.", "energy_from_the_same_zero_eV": {"r²SCAN+rVV10": -7.4, "rev-vdW-DF2": -6.53, "vdW-DF2": -5.43}}, "log10_of_the_desorption_rate_per_s": {"about": "Only an estimate, which takes the binding energy for the barrier. Its prefactor of 1e16 per second is assumed, and could be off by two or three powers of ten. Each 0.1 eV of error in the energy is about another, and r²SCAN+rVV10 mostly binds too strongly, so the true rate is probably higher, and may lie outside the range. A reaction may come first.", "150 °C": {"r²SCAN+rVV10": 10, "range_over_the_functionals": [10, 12]}, "300 °C": {"r²SCAN+rVV10": 12, "range_over_the_functionals": [12, 13]}}, "in_r²SCAN+rVV10": {"geometry": {"about": "A bond here is a distance within 0.4 Å of the sum of two covalent radii, or 0.3 Å with H.", "binding": "3 of its Cl are each bonded to 1 Ta of the surface.", "bonds_to_the_surface": {"adsorbate Cl (which had bonds to 1 Si) to surface Ta": {"ang": [2.9, 2.9, 2.9], "bond_index_ICOBI": [0.16, 0.16, 0.15]}}, "height_of_its_lowest_Cl_over_the_outermost_Ta_ang": 2.96, "its_most_changed_bonds_free_and_adsorbed_ang": {"Si–Cl": [[2.022, 2.044], [2.022, 2.043], [2.022, 2.04], [2.022, 2.015]]}, "largest_move_in_the_slab_but_for_H_ang": {"Ta": 0.1}, "shortest_distance_to_its_periodic_images_ang": 8.12}, "parts_of_the_energy_eV": {"straining_the_slab": 0.09, "straining_the_adsorbate": 0.02, "joining_the_two_in_those_shapes": -0.62}, "rVV10's_term_within_the_whole_eV": -0.47, "bader_charges_e": {"net_on_the_adsorbate's_atoms": -0.19, "at_its_closest_bonds_before_and_after": {"adsorbate Cl (which had bonds to 1 Si)": [-0.76, -0.81], "surface Ta": [-0.13, 0.01]}}, "dipole_of_the_free_adsorbate_debye": 0.0, "work_function_clean_and_covered_eV": [4.98, 4.03], "d_band_centre_of_the_clean_site_from_the_fermi_level_eV": {"Ta": 1.24}, "vibrations": {"about": "Harmonic and unscaled. The slab is fixed but for atoms bonded to the adsorbate (unless 6.5 or more times as heavy as their partner), so some modes are partly the slab's. The zero-point change is with all of it fixed. The adsorbed list has only modes with over 12% of their kinetic energy on the adsorbate. Modes against the surface are rough, and those under 100 cm⁻¹ aren't listed.", "free_per_cm": [614, 611, 611, 416, 218, 218, 218, 145, 145], "adsorbed_per_cm": [607, 560, 558, 378, 203, 199, 190, 149, 146, 100], "change_of_zero_point_energy_on_adsorption_eV": 0.0}, "structure": {"about": "In Å, from the slab's nearest atom, with z along the outward normal.", "cell_ang": [[11.41, 0.0, 0.0], [-3.803, 10.757, 0.0], [0.0, 0.0, 28.0]], "adsorbate": ["Si 1.32 -0.93 3.58", "Cl -0.25 0.18 2.88", "Cl 1.32 -0.93 5.60", "Cl 1.11 -2.84 2.89", "Cl 3.05 -0.09 2.89"], "nearest_atoms_of_the_slab": ["Ta 0.00 0.00 0.00", "Ta 0.98 -2.73 -0.01", "Ta 2.90 -0.02 -0.01", "Ta -0.93 2.70 -0.09", "Ta -2.85 -0.02 -0.09", "Ta 5.76 -0.02 -0.09", "Ta 1.94 -5.42 -0.09", "Ta 3.88 -2.74 -0.10", "Ta 1.94 2.67 -0.11", "Ta -1.87 -2.72 -0.11"]}}, "as_the_other_functionals_relaxed_it": {"rev-vdW-DF2": {"lattice_longer_by_percent": 0.2, "binding": "1 of its Cl is bonded to 1 Ta of the surface.", "bond_from_its_Cl_to_Ta_ang": 2.95}, "vdW-DF2": {"lattice_longer_by_percent": 2.7, "binding": "No atom of it is within bonding distance of the surface, and it has no ordinary hydrogen bond.", "distance_from_its_Cl_to_Ta_ang": 3.99}}, "orbital_levels_from_the_vacuum_eV": {"about": "An empty level within 1.2 eV of the vacuum is left out.", "r²SCAN+rVV10": {"free_adsorbate": {"highest_filled": -8.47, "lowest_empty": -1.39}}}, "runs_below": "They are those on the slab with its adsorbate, and any that ran out of memory. The references' had like inputs, and are left out with their warnings. The first steps were stopped after six on purpose, which the DFT code can call a failure.", "run_times": ["relaxations with a learned potential, and not DFT (69 atoms): 15 s on one shared H100.", "search for poses with the learned potential PET-MAD-S 1.6.0 and D3 (69 atoms): 314 s on 16 vCPUs (Intel Xeon).", "run in the DFT code that needed more memory, 20 runs: 155 to 841 s each on 8 vCPUs (AMD EPYC, Intel Xeon).", "r²SCAN+rVV10 first steps from several poses in the DFT code, 4 runs (69 atoms): 522 to 2,155 s each on 16 vCPUs (AMD EPYC, Intel Xeon).", "r²SCAN+rVV10 relaxation, 6 runs (69 atoms): 248 to 781 s each on 16 vCPUs (AMD EPYC).", "r²SCAN+rVV10 forces at displaced structures, for vibrations, in the DFT code (69 atoms): 8,495 s on 16 vCPUs (AMD EPYC).", "r²SCAN+rVV10 single point, 2 runs (69 atoms): 420 to 1,018 s each on 16 vCPUs (AMD EPYC).", "rev-vdW-DF2 relaxation, 2 runs (69 atoms): 438 to 1,080 s each on 16 vCPUs (AMD EPYC).", "rev-vdW-DF2 single point, 2 runs (69 atoms): 148 to 153 s each on 16 vCPUs (AMD EPYC).", "vdW-DF2 relaxation, 2 runs (69 atoms): 599 to 1,205 s each on 16 vCPUs (AMD EPYC).", "vdW-DF2 single point, 2 runs (69 atoms): 181 to 201 s each on 16 vCPUs (AMD EPYC)."]}